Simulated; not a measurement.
{"material": "Hf₂Pd on AlN(0001)", "family": "contacts to nitride semiconductors", "design": {"semiconductor": "AlN", "face": "(0001)", "contact": "Hf2Pd"}, "name": "Hf₂Pd on AlN(0001)", "semiconductor": "AlN", "semiconductor_face": "(0001)", "contact": "Hf2Pd", "contact_structure": "relaxed from COD 1522586", "contact_space_group": "I4/mmm", "spin": "none, so any magnetic order is left out", "terminating_element": null, "segregated_element": null, "method": "Periodic cells of alternating semiconductor and contact, each with two interfaces and its own orientation of the contact, which takes the strain. The learned potential PET-MAD chose each cell's endings and arrangement. Our DFT code then relaxed all but the semiconductor's middle in r²SCAN (PAW, 480 eV). A barrier joins r²SCAN's Fermi level to the bulk's HSE06 band edges through the electrostatic potential in that middle, with spin–orbit coupling in the valence edge. It is the named face's, and the interface energy is the mean of that face's and the opposite one's. The interface energy is against the bulk semiconductor and the strained contact, whose strain energy is the learned potential's, at the chemical potentials given, which are in the middle of any range that is left free, and against the pure element for any added atoms. That with no reservoir has each cell at the potentials that favour it least, of those that the two crystals allow. A relaxation has settled once its forces are under 0.12 eV/Å and the next step promises under 0.03 eV, or once they are under 0.35 eV/Å and two steps have gained under 0.03 eV.", "check_against_measurements": {"summary": "This method failed its comparison with measurements on such contacts. Against published electron barriers of 13 contacts on GaN and AlN, it was 1.16 eV off (root mean square), though studies of n-type and p-type layers differ by more than that among themselves. Within one study, the difference between two contacts was 1.00 eV off, which is worse than the 0.42 eV of predicting none. AlGaN₂, BN, most compounds and interface energies are unchecked. That comparison came before the search was made to favour stoichiometric faces, and a rerun of most of its cases was still worse than predicting none. The calculated gaps of GaN and AlN are 3.15 and 5.61 eV, against a measured 3.43 (Liu et al., MRS Proceedings) and 6.02 (Physical Review B 82, 075208, 2010). So these values are this method's, and aren't known to be a real contact's.", "properties": {}}, "notes": ["with one cell, the barrier is that of the arrangement found, and another search could give a different one", "on this polar face the barrier is rough, as the potential's slope in the semiconductor's middle is followed in a straight line to the face", "every interface is clean and at 0 K; the search lets the outer 3 to 4 Å of each crystal mix, which for a reactive metal can take up most or all of the contact, as that may be only 11 Å thick", "the search is short and can miss the lowest arrangement, and the barriers have no image lowering or band bending", "the k-mesh is shifted to leave out the zone's centre, so states at a band's very edge aren't sampled; a negative barrier means that the Fermi level lies in the band, and its size is rough", "VASP supplied the band edges' small steps from the k-mesh to the true extrema, and the spin–orbit shift", "in choosing the cells, any more or less N than a stoichiometric face has was priced at whichever end of the semiconductor's range of chemical potentials favours it least", "the search could add or remove outer atoms, so the element that meets the contact needn't be the one that usually ends this face"], "electron_barrier_eV": 2.85, "hole_barrier_eV": 2.76, "hse06_band_gap_eV": 5.61, "interface_energy_J_per_m2": 1.87, "interface_energy_with_no_reservoir_J_per_m2": 2.1, "values_are": "means over the cells", "cells_without_a_result": 0, "barrier_standard_error_eV": 0.27, "barrier_standard_error_is": "from the 0.27 eV by which such a contact's cells usually scatter", "chemical_potentials_against_the_elements_eV": {"Al": -1.63, "N": -1.63, "Hf": -0.39, "Pd": -0.78}, "cells": [{"contact_face": "(101)", "contact_strains_percent": [-4.8, -5.0], "area_angstrom2": 66.8, "formula": "Al72Hf29N72Pd17", "electron_barrier_eV": 2.85, "hole_barrier_eV": 2.76, "interface_energy_J_per_m2": 1.87, "rough_electron_barrier_at_the_opposite_face_eV": 1.43, "k_mesh": [4, 4, 1], "largest_force_eV_per_angstrom": 0.114, "relaxation_settled": true, "thickest_mixed_layer_angstrom": 0.0, "contact_atoms": 46, "contact_atoms_over_3.6_angstrom_from_the_semiconductors": 32, "structure_from_the_learned_potential": {"lattice_angstrom": [[6.212, 0.0, 0.0], [0.0, 10.759, 0.0], [-0.007, 1.948, 35.765]], "species": ["Hf", "Hf", "Hf", "Hf", "Pd", "Pd", "Pd", "Pd", "Pd", "Hf", "Hf", "Hf", "Hf", "Hf", "N", "N", "N", "N", "N", "N", "N", "N", "Al", "Al", "Al", "Al", "Al", "Al", "Al", "Al", "N", "N", "N", "N", "N", "N", "N", "N", "Al", "Al", "Al", "Al", "Al", "Al", "Al", "Al", "N", "N", "N", "N", "N", "N", "N", "N", "Al", "Al", "Al", "Al", "Al", "Al", "Al", "Al", "N", "N", "N", "N", "N", "N", "N", "N", "Al", "Al", "Al", "Al", "Al", "Al", "Al", "Al", "N", "N", "N", "N", "N", "N", "N", "N", "Al", "Al", "Al", "Al", "Al", "Al", "Al", "Al", "N", "N", "N", "N", "N", "N", "N", "N", "Al", "Al", "Al", "Al", "Al", "Al", "Al", "Al", "N", "N", "N", "N", "N", "N", "N", "N", "Al", "Al", "Al", "Al", "Al", "Al", "Al", "Al", "N", "N", "N", "N", "N", "N", "N", "N", "Al", "Al", "Al", "Al", "Al", "Al", "Al", "Al", "N", "N", "N", "N", "N", "N", "N", "N", "Al", "Al", "Al", "Al", "Al", "Al", "Al", "Al", "Pd", "Pd", "Pd", "Pd", "Hf", "Hf", "Hf", "Hf", "Hf", "Hf", "Hf", "Hf", "Pd", "Pd", "Pd", "Pd", "Hf", "Hf", "Hf", "Hf", "Hf", "Hf", "Hf", "Hf", "Pd", "Pd", "Pd", "Pd", "Hf", "Hf", "Hf", "Hf"], "cartesian_positions_angstrom": [[3.118, 4.87, -14.656], [6.204, 4.87, -14.658], [4.662, 10.128, -14.638], [1.555, 10.16, -14.631], [1.556, 7.216, -13.935], [3.206, 1.523, -13.939], [6.116, 1.523, -13.944], [4.662, 7.043, -13.84], [1.55, 3.482, -12.88], [4.66, 3.18, -12.474], [6.215, 8.937, -12.246], [3.104, 8.936, -12.246], [1.552, 0.883, -11.868], [1.554, 5.803, -11.779], [1.554, 8.034, -10.417], [4.659, 8.164, -10.412], [3.038, 10.734, -10.381], [0.066, 10.733, -10.383], [4.659, 2.749, -10.35], [1.553, 2.562, -10.282], [3.03, 5.387, -10.272], [0.076, 5.387, -10.272], [4.659, 9.931, -9.728], [3.154, 7.192, -9.678], [6.166, 7.191, -9.679], [4.659, 4.542, -9.689], [6.157, 1.795, -9.663], [3.16, 1.795, -9.663], [1.552, 9.807, -9.619], [1.552, 4.328, -9.547], [4.659, 9.882, -7.841], [3.114, 7.186, -7.812], [6.204, 7.187, -7.813], [4.659, 4.495, -7.812], [6.196, 1.784, -7.798], [3.122, 1.784, -7.798], [1.553, 9.849, -7.776], [1.553, 4.449, -7.725], [4.658, 8.091, -7.174], [3.113, 10.755, -7.165], [6.204, 10.755, -7.165], [1.552, 8.06, -7.157], [3.111, 5.384, -7.162], [6.206, 5.385, -7.163], [4.658, 2.701, -7.159], [1.552, 2.654, -7.14], [-0.003, -0.003, -5.292], [3.108, -0.003, -5.292], [1.552, 2.676, -5.275], [6.209, 5.384, -5.289], [4.659, 2.693, -5.287], [3.108, 5.383, -5.289], [1.553, 8.064, -5.288], [4.659, 8.075, -5.299], [4.658, 9.862, -4.664], [1.553, 9.861, -4.669], [6.208, 1.79, -4.662], [4.659, 4.486, -4.664], [3.108, 1.79, -4.662], [1.553, 4.481, -4.672], [6.209, 7.174, -4.666], [3.108, 7.174, -4.666], [4.659, 9.863, -2.781], [1.553, 9.863, -2.781], [6.212, 1.793, -2.781], [4.659, 4.483, -2.781], [3.106, 1.793, -2.781], [1.553, 4.483, -2.781], [6.212, 7.173, -2.781], [3.106, 7.173, -2.781], [0.0, 0.0, -2.193], [3.106, 0.0, -2.193], [1.553, 2.69, -2.193], [6.212, 5.38, -2.193], [4.659, 2.69, -2.193], [3.106, 5.38, -2.193], [1.553, 8.069, -2.193], [4.659, 8.069, -2.193], [0.0, 0.0, -0.294], [3.106, 0.0, -0.294], [1.553, 2.69, -0.294], [6.212, 5.38, -0.294], [4.659, 2.69, -0.294], [3.106, 5.38, -0.294], [1.553, 8.069, -0.294], [4.659, 8.069, -0.294], [4.659, 9.863, 0.294], [1.553, 9.863, 0.294], [6.212, 1.793, 0.294], [4.659, 4.483, 0.294], [3.106, 1.793, 0.294], [1.553, 4.483, 0.294], [6.212, 7.173, 0.294], [3.106, 7.173, 0.294], [4.659, 9.863, 2.193], [1.553, 9.863, 2.193], [6.212, 1.793, 2.193], [4.659, 4.483, 2.193], [3.106, 1.793, 2.193], [1.553, 4.483, 2.193], [6.212, 7.173, 2.193], [3.106, 7.173, 2.193], [0.0, 0.0, 2.781], [3.106, 0.0, 2.781], [1.553, 2.69, 2.781], [6.212, 5.38, 2.781], [4.659, 2.69, 2.781], [3.106, 5.38, 2.781], [1.553, 8.069, 2.781], [4.659, 8.069, 2.781], [0.0, 0.006, 4.695], [3.106, 0.006, 4.695], [1.553, 2.683, 4.692], [6.212, 5.38, 4.689], [4.659, 2.682, 4.692], [3.106, 5.38, 4.689], [1.553, 8.072, 4.681], [4.659, 8.071, 4.681], [4.659, 9.862, 5.258], [1.553, 9.862, 5.258], [6.212, 1.797, 5.279], [4.659, 4.475, 5.251], [3.106, 1.797, 5.279], [1.553, 4.475, 5.251], [6.212, 7.18, 5.256], [3.106, 7.18, 5.256], [1.554, 4.468, 7.16], [4.659, 4.468, 7.16], [1.554, 9.86, 7.167], [6.213, 7.183, 7.168], [4.659, 9.86, 7.167], [3.107, 7.184, 7.168], [0.0, 1.803, 7.221], [3.106, 1.804, 7.221], [3.106, 5.382, 7.687], [0.0, 5.381, 7.687], [3.106, 10.749, 7.727], [6.212, 10.748, 7.727], [1.554, 8.072, 7.751], [4.66, 8.072, 7.751], [4.659, 2.702, 7.778], [1.553, 2.702, 7.778], [3.105, 5.364, 9.575], [-0.001, 5.364, 9.575], [3.105, -0.013, 9.639], [6.211, -0.013, 9.639], [1.554, 8.067, 9.69], [4.66, 8.067, 9.69], [4.657, 2.714, 9.776], [1.552, 2.714, 9.777], [4.657, 4.56, 10.238], [1.551, 4.56, 10.239], [4.657, 9.858, 10.291], [1.551, 9.858, 10.291], [0.001, 7.109, 10.276], [3.106, 7.109, 10.276], [3.104, 1.761, 10.287], [6.21, 1.761, 10.287], [6.204, 0.114, 12.373], [3.098, 0.114, 12.374], [1.542, 6.001, 12.394], [4.648, 6.0, 12.395], [1.55, 2.584, 12.774], [4.656, 2.585, 12.776], [6.203, 8.124, 13.302], [3.098, 8.124, 13.302], [3.102, 4.792, 14.301], [6.209, 4.792, 14.301], [1.548, 10.333, 14.613], [4.654, 10.332, 14.611], [4.652, 6.924, 15.301], [6.205, 1.813, 15.017], [1.546, 6.926, 15.295], [3.101, 1.812, 15.017], [4.652, 3.489, 16.616], [6.205, 8.837, 16.721], [1.546, 3.481, 16.626], [3.098, 8.837, 16.721], [4.654, 0.539, 17.545], [6.216, 5.874, 17.55], [1.548, 0.532, 17.547], [3.092, 5.874, 17.55], [4.652, 7.726, 18.983], [6.205, 2.403, 18.96], [1.547, 7.766, 19.005], [3.102, 2.402, 18.961], [4.654, 4.572, 19.765], [6.186, 9.927, 19.769], [1.549, 4.529, 19.785], [3.123, 9.928, 19.77]]}, "structure_relaxed_in_r2scan": {"lattice_angstrom": [[6.212, 0.0, 0.0], [0.0, 10.759, 0.0], [-0.005, 1.8, 35.824]], "species": ["Hf", "Hf", "Hf", "Hf", "Pd", "Pd", "Pd", "Pd", "Pd", "Hf", "Hf", "Hf", "Hf", "Hf", "N", "N", "N", "N", "N", "N", "N", "N", "Al", "Al", "Al", "Al", "Al", "Al", "Al", "Al", "N", "N", "N", "N", "N", "N", "N", "N", "Al", "Al", "Al", "Al", "Al", "Al", "Al", "Al", "N", "N", "N", "N", "N", "N", "N", "N", "Al", "Al", "Al", "Al", "Al", "Al", "Al", "Al", "N", "N", "N", "N", "N", "N", "N", "N", "Al", "Al", "Al", "Al", "Al", "Al", "Al", "Al", "N", "N", "N", "N", "N", "N", "N", "N", "Al", "Al", "Al", "Al", "Al", "Al", "Al", "Al", "N", "N", "N", "N", "N", "N", "N", "N", "Al", "Al", "Al", "Al", "Al", "Al", "Al", "Al", "N", "N", "N", "N", "N", "N", "N", "N", "Al", "Al", "Al", "Al", "Al", "Al", "Al", "Al", "N", "N", "N", "N", "N", "N", "N", "N", "Al", "Al", "Al", "Al", "Al", "Al", "Al", "Al", "N", "N", "N", "N", "N", "N", "N", "N", "Al", "Al", "Al", "Al", "Al", "Al", "Al", "Al", "Pd", "Pd", "Pd", "Pd", "Hf", "Hf", "Hf", "Hf", "Hf", "Hf", "Hf", "Hf", "Pd", "Pd", "Pd", "Pd", "Hf", "Hf", "Hf", "Hf", "Hf", "Hf", "Hf", "Hf", "Pd", "Pd", "Pd", "Pd", "Hf", "Hf", "Hf", "Hf"], "cartesian_positions_angstrom": [[3.123, 4.88, -14.664], [6.196, 4.88, -14.664], [4.659, 10.177, -14.61], [1.554, 10.2, -14.665], [1.554, 7.225, -13.879], [3.192, 1.577, -13.937], [6.126, 1.577, -13.937], [4.66, 7.006, -13.801], [1.554, 3.512, -12.914], [4.659, 3.215, -12.455], [6.217, 8.951, -12.264], [3.101, 8.951, -12.264], [1.553, 0.927, -11.884], [1.553, 5.79, -11.779], [1.553, 8.056, -10.358], [4.659, 8.152, -10.351], [3.044, 10.742, -10.35], [0.062, 10.742, -10.35], [4.659, 2.747, -10.313], [1.553, 2.56, -10.19], [3.025, 5.384, -10.212], [0.08, 5.383, -10.212], [4.659, 9.928, -9.744], [3.145, 7.194, -9.677], [6.173, 7.194, -9.677], [4.659, 4.55, -9.69], [6.157, 1.791, -9.657], [3.161, 1.791, -9.657], [1.553, 9.82, -9.635], [1.553, 4.324, -9.545], [4.659, 9.882, -7.817], [3.11, 7.188, -7.78], [6.208, 7.188, -7.78], [4.659, 4.492, -7.78], [6.191, 1.782, -7.761], [3.127, 1.782, -7.761], [1.553, 9.856, -7.758], [1.553, 4.45, -7.694], [4.659, 8.093, -7.187], [3.116, 10.755, -7.172], [6.202, 10.755, -7.172], [1.553, 8.066, -7.167], [3.11, 5.386, -7.176], [6.208, 5.386, -7.176], [4.659, 2.702, -7.161], [1.553, 2.651, -7.156], [-0.003, -0.003, -5.277], [3.109, -0.003, -5.277], [1.553, 2.677, -5.266], [6.209, 5.385, -5.277], [4.659, 2.695, -5.27], [3.108, 5.385, -5.277], [1.553, 8.068, -5.276], [4.659, 8.076, -5.287], [4.659, 9.861, -4.673], [1.553, 9.862, -4.678], [6.21, 1.79, -4.673], [4.659, 4.488, -4.674], [3.108, 1.79, -4.673], [1.553, 4.482, -4.685], [6.21, 7.174, -4.677], [3.108, 7.174, -4.677], [4.659, 9.863, -2.781], [1.553, 9.863, -2.781], [6.212, 1.793, -2.781], [4.659, 4.483, -2.781], [3.106, 1.793, -2.781], [1.553, 4.483, -2.781], [6.212, 7.173, -2.781], [3.106, 7.173, -2.781], [0.0, 0.0, -2.193], [3.106, 0.0, -2.193], [1.553, 2.69, -2.193], [6.212, 5.38, -2.193], [4.659, 2.69, -2.193], [3.106, 5.38, -2.193], [1.553, 8.069, -2.193], [4.659, 8.069, -2.193], [0.0, 0.0, -0.294], [3.106, 0.0, -0.294], [1.553, 2.69, -0.294], [6.212, 5.38, -0.294], [4.659, 2.69, -0.294], [3.106, 5.38, -0.294], [1.553, 8.069, -0.294], [4.659, 8.069, -0.294], [4.659, 9.863, 0.294], [1.553, 9.863, 0.294], [6.212, 1.793, 0.294], [4.659, 4.483, 0.294], [3.106, 1.793, 0.294], [1.553, 4.483, 0.294], [6.212, 7.173, 0.294], [3.106, 7.173, 0.294], [4.659, 9.863, 2.193], [1.553, 9.863, 2.193], [6.212, 1.793, 2.193], [4.659, 4.483, 2.193], [3.106, 1.793, 2.193], [1.553, 4.483, 2.193], [6.212, 7.173, 2.193], [3.106, 7.173, 2.193], [0.0, 0.0, 2.781], [3.106, 0.0, 2.781], [1.553, 2.69, 2.781], [6.212, 5.38, 2.781], [4.659, 2.69, 2.781], [3.106, 5.38, 2.781], [1.553, 8.069, 2.781], [4.659, 8.069, 2.781], [-0.0, 0.01, 4.68], [3.106, 0.01, 4.68], [1.553, 2.689, 4.68], [6.212, 5.382, 4.678], [4.658, 2.688, 4.68], [3.106, 5.382, 4.678], [1.553, 8.072, 4.67], [4.659, 8.072, 4.67], [4.659, 9.863, 5.265], [1.553, 9.864, 5.265], [6.212, 1.802, 5.291], [4.659, 4.479, 5.271], [3.106, 1.802, 5.291], [1.553, 4.479, 5.272], [6.212, 7.18, 5.272], [3.106, 7.18, 5.272], [1.553, 4.473, 7.164], [4.658, 4.473, 7.163], [1.553, 9.863, 7.152], [6.212, 7.182, 7.167], [4.658, 9.862, 7.152], [3.106, 7.183, 7.167], [-0.0, 1.808, 7.206], [3.105, 1.809, 7.206], [3.106, 5.384, 7.736], [-0.0, 5.383, 7.736], [3.106, 10.753, 7.745], [6.212, 10.752, 7.745], [1.553, 8.078, 7.778], [4.659, 8.078, 7.78], [4.658, 2.704, 7.817], [1.552, 2.704, 7.818], [3.106, 5.368, 9.603], [-0.001, 5.368, 9.603], [3.106, -0.021, 9.621], [6.212, -0.021, 9.621], [1.553, 8.076, 9.688], [4.659, 8.075, 9.692], [4.658, 2.706, 9.774], [1.552, 2.708, 9.776], [4.659, 4.553, 10.297], [1.553, 4.557, 10.297], [4.659, 9.868, 10.312], [1.553, 9.868, 10.312], [0.002, 7.123, 10.308], [3.105, 7.123, 10.308], [3.104, 1.74, 10.317], [6.211, 1.74, 10.317], [6.211, 0.128, 12.5], [3.097, 0.128, 12.5], [1.548, 6.009, 12.441], [4.654, 5.998, 12.448], [1.55, 2.592, 12.795], [4.655, 2.578, 12.797], [6.203, 8.218, 13.319], [3.103, 8.218, 13.32], [3.098, 4.807, 14.341], [6.211, 4.807, 14.341], [1.548, 10.341, 14.794], [4.654, 10.328, 14.782], [4.654, 6.917, 15.28], [6.196, 1.829, 14.961], [1.548, 6.938, 15.265], [3.114, 1.829, 14.961], [4.655, 3.396, 16.66], [6.207, 8.747, 16.828], [1.549, 3.372, 16.662], [3.102, 8.747, 16.828], [4.655, 0.401, 17.67], [6.219, 5.776, 17.561], [1.549, 0.407, 17.686], [3.09, 5.776, 17.561], [4.654, 7.668, 19.03], [6.192, 2.364, 19.028], [1.549, 7.68, 19.103], [3.117, 2.364, 19.028], [4.654, 4.502, 19.799], [6.185, 9.833, 19.887], [1.548, 4.432, 19.805], [3.124, 9.833, 19.887]]}}], "notes_on_the_results": {"notes": ["the search could add or remove atoms at the chemical potentials given, as if from a reservoir, and the interface energy includes what that gained; had the two crystals been their only source, with pure elements left over, the same cells would give 2.10 J/m², or less if those elements reacted in turn"]}, "run_times": ["structure search with the learned potential PET-MAD (190 atoms): 872 s on 16 vCPUs (AMD EPYC).", "r²SCAN relaxation in our DFT code (190 atoms): 432 s on 16 vCPUs (Intel Xeon).", "r²SCAN single point in our DFT code (190 atoms): 2,161 s on 16 vCPUs (Intel Xeon)."]}